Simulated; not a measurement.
{"material": "HfO2 with Lu on 12.5% of the cation sites and Ta on 12.5% of the cation sites, stress-free", "series": ["Fluorite oxides with 4 Lu on cation sites and 4 Ta on cation sites, in a cell of 32 formula units, stress-free: the host changes", "HfO2 with 4 X on cation sites and 4 Ta on cation sites, in a cell of 32 formula units, stress-free: the element X changes", "HfO2 with n Lu on cation sites and n Ta on cation sites, in a cell of 32 formula units, stress-free: the number n changes"], "method": "Plane-wave PAW DFT in our DFT code, with static nuclei, in a neutral periodic cell of 32 formula units, Hf24Lu4Ta4O64. Structures were searched with the learned potential PET-MAD, which also proposed the steps, and relaxed on r²SCAN+rVV10's forces at the k-point (¼, ¼, ¼). Values in r²SCAN, PBEsol and LDA are each relaxed again in that functional, on its own lattice, and HSE06's are single points on the r²SCAN+rVV10 structures. Energies, gaps and charges are taken on four k-points that include Γ, after a search for lower electronic states, which also tries spin in the main method, and in the others if the gap is narrow. A gap is between the last filled and the first empty level there, a defect's included. The smooth cutoff is centred at 570 eV, or 510 eV in HSE06. The cell's edges are free and its angles held, but for the monoclinic phase's own. The polar phase's long axis is a, its polar and spacer layers alternate along b, and its polar axis is c. Space groups are those of the pure oxides. Each phase was tested for a plateau by relaxing its atoms further, towards 0.001 eV/Å, and then its cell if they moved, and any fall of over 0.5 meV per formula unit was kept. The cations are in one fixed quasi-random arrangement. Coordinations are Hoppe's effective ones, with their weighted bond lengths. The search for the tetragonal phase leans against forms in which Hf and Zr lose their eighth bond, and of two searches for a sevenfold phase, one that keeps it whole is preferred to one that half collapses. Two cells' levels are lined up by the mean electrostatic potential at their O atoms. There is no vibrational, surface or interface energy.", "known_errors": ["The checks against measurements give mean differences, for r²SCAN+rVV10 unless another method is named. Our marks were set beforehand. A value's is in brackets, and changes between compositions or stresses have to be within 50% of their size, with 80% going the right way.", "The polar phase's lattice constants, against measured ones of HfO2 with Ce, Y or Zr and of ZrO2: 0.6% off on 16 values (mark 1%). This met our marks.", "The HSE06 gap, against a film of Hf0.5Zr0.5O2: 6% too high on 1 value (mark 10%). This met our marks.", "The tetragonal phase's energy over the monoclinic's at 0 K, against the heats of that change in hot HfO2 and ZrO2: 28% too high on 2 values (mark 30%); the change is 98% off. This missed our marks.", "Whether the dopants with which one lab found a high remanent polarisation (Y, La, Sr, Ba, Nd, Sm and Er) favour polar over monoclinic HfO2, at 6.25%, more than those with a low one (Al, Ga, In, Mg, Co and Ni): 42 of 42 pairs go the right way. This met our marks. The order within either group wasn't tested.", "Which way HfO2's phases move with more Y, Sr, Ba, Mg or Ce, against experiment: 5 of 6 go the right way. This met our marks. The wrong one is Mg's.", "Other dopants weren't checked, nor the effects of vacancies or strain.", "VASP's r²SCAN+rVV10 differs by 6% on 23 energies (of 36 meV per formula unit on average).", "In undoped crystals, on 33 energies (of 47 meV per formula unit on average), the differences from the RPA are 6% for r²SCAN+rVV10, 33% for r²SCAN, 13% for PBEsol, 35% for LDA and 50% for HSE06.", "A doped cell's stress-free phases are searched twice, the second time harder. So a lower form may remain.", "Another quasi-random arrangement of the dopants changed 84 energies between phases by 24% on average, and 28 meV per formula unit at most."], "energy_over_the_polar_phase_meV_per_formula_unit": {"monoclinic (P2₁/c)": {"r²SCAN+rVV10": -31.8, "r²SCAN": -48.3, "PBEsol": -49.0, "LDA": -38.5, "HSE06": -54.9, "methods_agree_on_the_sign": "yes"}, "antipolar orthorhombic (Pbca)": {"r²SCAN+rVV10": -18.4, "r²SCAN": -14.2, "PBEsol": -15.4, "LDA": -17.7, "HSE06": -11.3, "methods_agree_on_the_sign": "yes"}, "tetragonal (P4₂/nmc)": {"r²SCAN+rVV10": 38.5, "r²SCAN": 38.1, "PBEsol": 37.2, "LDA": 34.4, "HSE06": 31.5, "methods_agree_on_the_sign": "yes"}, "non-polar orthorhombic (Pbcn)": {"r²SCAN+rVV10": 47.6, "r²SCAN": 2.0, "PBEsol": 44.0, "LDA": 105.0, "HSE06": -23.5, "methods_agree_on_the_sign": "no"}}, "lowest_of_these": {"r²SCAN+rVV10": "monoclinic", "r²SCAN": "monoclinic", "PBEsol": "monoclinic", "LDA": "monoclinic", "HSE06": "monoclinic"}, "r²SCAN+rVV10_over_the_polar_phase_in_two_other_quasi_random_arrangements_searched_once_meV_per_formula_unit": [{"monoclinic": -43.8, "antipolar": -18.4, "tetragonal": 50.8, "Pbcn": 39.8}, {"monoclinic": -40.2, "antipolar": -18.7, "tetragonal": 42.2, "Pbcn": 29.1}], "changes": {"from": "HfO2, stress-free", "the monoclinic (P2₁/c) phase's energy over the polar phase's, in meV per formula unit": {"r²SCAN+rVV10": 12.4, "r²SCAN": 13.4, "PBEsol": 11.8, "LDA": 11.1, "HSE06": 14.4, "methods_agree_on_the_sign": "yes"}, "the antipolar orthorhombic (Pbca) phase's energy over the polar phase's, in meV per formula unit": {"r²SCAN+rVV10": 1.4, "r²SCAN": 1.8, "PBEsol": 1.3, "LDA": 0.9, "HSE06": 2.1, "methods_agree_on_the_sign": "too close to tell"}, "the tetragonal (P4₂/nmc) phase's energy over the polar phase's, in meV per formula unit": {"r²SCAN+rVV10": -42.8, "r²SCAN": -44.6, "PBEsol": -38.1, "LDA": -33.9, "HSE06": -45.7, "methods_agree_on_the_sign": "yes"}, "the non-polar orthorhombic (Pbcn) phase's energy over the polar phase's, in meV per formula unit": {"r²SCAN+rVV10": -18.3, "r²SCAN": -18.4, "PBEsol": -18.6, "LDA": -18.0, "HSE06": -19.4, "methods_agree_on_the_sign": "yes"}, "the polar phase's gap, in eV": {"r²SCAN+rVV10": -0.97, "r²SCAN": -0.94, "PBEsol": -0.84, "LDA": -0.87, "HSE06": -0.92, "methods_agree_on_the_sign": "yes"}, "the polar phase's last filled and first empty levels, in eV": {"HSE06": [0.11, -0.82]}}, "phases": {"polar orthorhombic (Pca2₁)": {"search": "PET-MAD relaxed 51 starts, of which 51 kept this phase, and r²SCAN+rVV10 refined 2.", "r²SCAN+rVV10": {"a_b_c_A": [5.235, 5.025, 5.053], "volume_per_cation_site_A3": 33.24, "by_element": {"Lu": {"coordination": 6.7, "bond_A": 2.222, "bader_charge_e": 2.22}, "Hf": {"coordination": 6.7, "bond_A": 2.131, "bader_charge_e": 2.73}, "Ta": {"coordination": 6.5, "bond_A": 2.041, "bader_charge_e": 3.04}, "O": {"coordination": 3.3, "bond_A": 2.124, "bader_charge_e": -1.35}}, "mean_anion_shifts_from_fluorite_A": {"tetragonal_along_a": 0.352, "polar_along_c": 0.286, "antipolar_along_c": 0.284}, "rms_shift_from_the_pure_phase_A": 0.08}, "r²SCAN": {"a_b_c_A": [5.254, 5.037, 5.07]}, "PBEsol": {"a_b_c_A": [5.233, 5.024, 5.052]}, "LDA": {"a_b_c_A": [5.185, 4.983, 5.006]}, "gap_eV": {"r²SCAN+rVV10": 4.01, "r²SCAN": 4.04, "PBEsol": 3.54, "LDA": 3.5, "HSE06": 5.22}}, "monoclinic (P2₁/c)": {"search": "PET-MAD relaxed 51 starts, of which 51 kept this phase, and r²SCAN+rVV10 refined 2.", "r²SCAN+rVV10": {"a_b_c_A": [5.255, 5.093, 5.195], "angles_deg": [90.0, 90.0, 99.2], "volume_per_cation_site_A3": 34.31, "by_element": {"Lu": {"coordination": 6.7, "bond_A": 2.21, "bader_charge_e": 2.21}, "Hf": {"coordination": 6.7, "bond_A": 2.126, "bader_charge_e": 2.72}, "Ta": {"coordination": 6.5, "bond_A": 2.042, "bader_charge_e": 3.04}, "O": {"coordination": 3.4, "bond_A": 2.122, "bader_charge_e": -1.35}}}, "r²SCAN": {"a_b_c_A": [5.296, 5.118, 5.191], "angles_deg": [90.0, 90.0, 99.4]}, "PBEsol": {"a_b_c_A": [5.273, 5.103, 5.184], "angles_deg": [90.0, 90.0, 99.6]}, "LDA": {"a_b_c_A": [5.21, 5.051, 5.151], "angles_deg": [90.0, 90.0, 99.5]}, "gap_eV": {"r²SCAN+rVV10": 3.82, "r²SCAN": 3.84, "PBEsol": 3.34, "LDA": 3.31, "HSE06": 5.0}, "last_filled_and_first_empty_levels'_shifts_from_the_polar_phase_eV": {"HSE06": [0.02, -0.2]}}, "antipolar orthorhombic (Pbca)": {"search": "PET-MAD relaxed 51 starts, of which 51 kept this phase, and r²SCAN+rVV10 refined 2.", "r²SCAN+rVV10": {"a_b_c_A": [5.22, 4.997, 5.058], "volume_per_cation_site_A3": 32.98, "by_element": {"Lu": {"coordination": 6.8, "bond_A": 2.222, "bader_charge_e": 2.22}, "Hf": {"coordination": 6.8, "bond_A": 2.134, "bader_charge_e": 2.73}, "Ta": {"coordination": 6.7, "bond_A": 2.047, "bader_charge_e": 3.04}, "O": {"coordination": 3.4, "bond_A": 2.126, "bader_charge_e": -1.35}}}, "r²SCAN": {"a_b_c_A": [5.231, 5.012, 5.073]}, "PBEsol": {"a_b_c_A": [5.219, 4.997, 5.056]}, "LDA": {"a_b_c_A": [5.178, 4.954, 5.01]}, "gap_eV": {"r²SCAN+rVV10": 3.91, "r²SCAN": 3.92, "PBEsol": 3.44, "LDA": 3.41, "HSE06": 5.13}, "last_filled_and_first_empty_levels'_shifts_from_the_polar_phase_eV": {"HSE06": [-0.06, -0.14]}}, "tetragonal (P4₂/nmc)": {"search": "PET-MAD relaxed 59 starts, of which 59 kept this phase, and r²SCAN+rVV10 refined 5.", "r²SCAN+rVV10": {"a_b_c_A": [5.08, 5.163, 5.067], "volume_per_cation_site_A3": 33.22, "by_element": {"Lu": {"coordination": 7.6, "bond_A": 2.276, "bader_charge_e": 2.24}, "Hf": {"coordination": 6.7, "bond_A": 2.14, "bader_charge_e": 2.74}, "Ta": {"coordination": 5.0, "bond_A": 1.957, "bader_charge_e": 3.01}, "O": {"coordination": 3.2, "bond_A": 2.126, "bader_charge_e": -1.36}}, "rms_shift_from_the_pure_phase_A": 0.21, "share_of_Hf_and_Zr_with_eight_bonds_of_those_that_vacancies_allow": 0.79}, "r²SCAN": {"a_b_c_A": [5.091, 5.19, 5.078]}, "PBEsol": {"a_b_c_A": [5.079, 5.156, 5.066]}, "LDA": {"a_b_c_A": [5.037, 5.093, 5.024]}, "gap_eV": {"r²SCAN+rVV10": 4.15, "r²SCAN": 4.2, "PBEsol": 3.67, "LDA": 3.58, "HSE06": 5.39}, "last_filled_and_first_empty_levels'_shifts_from_the_polar_phase_eV": {"HSE06": [-0.1, 0.08]}}, "non-polar orthorhombic (Pbcn)": {"search": "PET-MAD relaxed 51 starts, of which 51 kept this phase, and r²SCAN+rVV10 refined 2.", "r²SCAN+rVV10": {"a_b_c_A": [5.72, 4.907, 5.212], "volume_per_cation_site_A3": 36.57, "by_element": {"Lu": {"coordination": 5.8, "bond_A": 2.182, "bader_charge_e": 2.23}, "Hf": {"coordination": 5.8, "bond_A": 2.08, "bader_charge_e": 2.74}, "Ta": {"coordination": 5.7, "bond_A": 1.983, "bader_charge_e": 3.05}, "O": {"coordination": 2.8, "bond_A": 2.073, "bader_charge_e": -1.36}}}, "r²SCAN": {"a_b_c_A": [5.752, 4.91, 5.232]}, "PBEsol": {"a_b_c_A": [5.727, 4.909, 5.21]}, "LDA": {"a_b_c_A": [5.649, 4.886, 5.155]}, "gap_eV": {"r²SCAN+rVV10": 4.52, "r²SCAN": 4.54, "PBEsol": 4.07, "LDA": 4.04, "HSE06": 5.8}, "last_filled_and_first_empty_levels'_shifts_from_the_polar_phase_eV": {"HSE06": [-0.34, 0.25]}}}, "r²SCAN+rVV10_structure_of_the_polar_phase": {"cell_A": [[10.471, 0.0, 0.0], [0.0, 10.051, 0.0], [0.0, 0.0, 10.107]], "fractional_positions": {"Lu": "0.0138 0.0074 0.0019; 0.4865 0.2411 0.2526; 0.5163 0.5052 0.5004; 0.7644 0.7454 0.9986", "Hf": "0.0185 0.0075 0.5011; 0.9865 0.2409 0.2522; 0.9874 0.2404 0.7523; 0.0142 0.5082 0.0006; 0.0159 0.5067 0.5001; 0.9825 0.7424 0.2516; 0.9817 0.7424 0.7498; 0.2350 0.0095 0.2476; 0.2340 0.0097 0.7510; 0.2652 0.2388 0.9985; 0.2694 0.2383 0.4991; 0.2322 0.5083 0.7536; 0.2661 0.7435 0.9998; 0.2651 0.7412 0.5010; 0.5175 0.0130 0.9995; 0.5159 0.0078 0.4968; 0.4829 0.2409 0.7488; 0.5155 0.5082 0.0003; 0.4849 0.7414 0.2505; 0.7351 0.0103 0.2493; 0.7353 0.0096 0.7518; 0.7657 0.2421 0.9994; 0.7668 0.2380 0.4976; 0.7665 0.7408 0.4982", "Ta": "0.2322 0.5092 0.2493; 0.4816 0.7419 0.7502; 0.7320 0.5110 0.2468; 0.7334 0.5087 0.7498", "O": "0.1341 0.1534 0.1299; 0.1191 0.1434 0.3758; 0.1331 0.1437 0.6250; 0.1242 0.1507 0.8717; 0.0673 0.4167 0.1886; 0.1864 0.4109 0.4222; 0.0666 0.4095 0.6794; 0.1833 0.4124 0.9331; 0.1384 0.6401 0.1281; 0.1160 0.6416 0.3744; 0.1344 0.6418 0.6245; 0.1151 0.6441 0.8766; 0.0726 0.9061 0.1891; 0.1861 0.9090 0.4344; 0.0693 0.9089 0.6799; 0.1931 0.9103 0.9283; 0.3764 0.1045 0.1212; 0.3673 0.0939 0.3778; 0.3833 0.1017 0.6260; 0.3710 0.1055 0.8731; 0.3107 0.3547 0.1812; 0.4330 0.3267 0.4433; 0.3167 0.3414 0.6829; 0.4337 0.3403 0.9335; 0.3817 0.6023 0.1270; 0.3572 0.6034 0.3705; 0.3873 0.6138 0.6329; 0.3660 0.6083 0.8754; 0.3208 0.8398 0.1775; 0.4365 0.8324 0.4330; 0.3201 0.8370 0.6860; 0.4404 0.8352 0.9228; 0.6361 0.1413 0.1210; 0.6246 0.1400 0.3784; 0.6326 0.1410 0.6260; 0.6162 0.1539 0.8747; 0.5764 0.4167 0.1772; 0.6916 0.4067 0.4151; 0.5751 0.4108 0.6931; 0.6891 0.4177 0.9271; 0.6323 0.6407 0.1291; 0.6241 0.6458 0.3710; 0.6390 0.6454 0.6334; 0.6083 0.6417 0.8678; 0.5679 0.9084 0.1784; 0.6834 0.9084 0.4322; 0.5628 0.8988 0.6815; 0.6808 0.9223 0.9256; 0.8789 0.1160 0.1298; 0.8707 0.1026 0.3766; 0.8851 0.1105 0.6251; 0.8624 0.1127 0.8712; 0.8174 0.3518 0.1839; 0.9373 0.3353 0.4362; 0.8142 0.3494 0.6842; 0.9380 0.3368 0.9364; 0.8815 0.6008 0.1289; 0.8646 0.5991 0.3726; 0.8786 0.6009 0.6237; 0.8653 0.5915 0.8672; 0.8224 0.8440 0.1880; 0.9368 0.8331 0.4358; 0.8164 0.8422 0.6773; 0.9365 0.8323 0.9206"}}, "run_times": ["one phase's search with PET-MAD, and its r²SCAN+rVV10 relaxations in our DFT code, 3 runs (96 atoms): 211 to 827 s each on 4 vCPUs (AMD EPYC).", "one phase's search with PET-MAD, and its r²SCAN+rVV10 relaxations in our DFT code, 17 runs (96 atoms): 184 to 995 s each on 8 vCPUs (AMD EPYC).", "tighter r²SCAN+rVV10 relaxations of the phases in our DFT code, 15 runs (96 atoms): 56 to 227 s each on 8 vCPUs (AMD EPYC, Intel Xeon).", "r²SCAN+rVV10 single points in our DFT code, with a search for lower electronic states and Bader charges (96 atoms): 1,012 s on 16 vCPUs (AMD EPYC).", "the phases, bands and saddle relaxed again in r²SCAN, in our DFT code, with steps from PET-MAD (96 atoms): 2,485 s on 8 vCPUs (AMD EPYC).", "tighter r²SCAN relaxations of the phases in our DFT code (96 atoms): 312 s on 8 vCPUs (AMD EPYC).", "r²SCAN single points in our DFT code, with a search for lower electronic states (96 atoms): 645 s on 16 vCPUs (AMD EPYC).", "the phases, bands and saddle relaxed again in PBEsol, in our DFT code, with steps from PET-MAD (96 atoms): 2,067 s on 8 vCPUs (AMD EPYC).", "tighter PBEsol relaxations of the phases in our DFT code (96 atoms): 525 s on 8 vCPUs (Intel Xeon).", "PBEsol single points in our DFT code, with a search for lower electronic states (96 atoms): 148 s on 16 vCPUs (AMD EPYC).", "the phases, bands and saddle relaxed again in LDA, in our DFT code, with steps from PET-MAD (96 atoms): 2,401 s on 8 vCPUs (AMD EPYC).", "tighter LDA relaxations of the phases in our DFT code (96 atoms): 259 s on 8 vCPUs (AMD EPYC).", "LDA single points in our DFT code, with a search for lower electronic states (96 atoms): 150 s on 16 vCPUs (AMD EPYC).", "HSE06 single points in our DFT code, with a search for lower electronic states (96 atoms): 92 s on one H200.", "r²SCAN+rVV10 single points in our DFT code, with a search for lower electronic states, 3 runs (96 atoms): 211 to 246 s each on 16 vCPUs (AMD EPYC, Intel Xeon).", "HSE06 single points in our DFT code, with a search for lower electronic states (96 atoms): 84 s on one H100."]}